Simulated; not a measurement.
{"formula": "TlH2AsO4", "space_group": "I-42d", "property": "spin–orbit splittings at the band edges", "method": {"name": "r²SCAN with spin–orbit coupling", "program": "dft", "known_error": "In our tests on 11 semiconductors with no atom heavier than tellurium, r²SCAN's split-off energies were typically 5% under the measured ones (in Carrier and Wei, arXiv:cond-mat/0403409), while its gaps are usually too narrow, and its spin splittings have had only one test against measurement (Sakano et al., arXiv:1205.3005)."}, "notes": ["The bands, and so the gap, were made self-consistent with spin–orbit coupling, with no atom moved.", "Coordinates of k are in the reciprocal axes of the conventional cell.", "The remaining notes are on the crystal's structure and ground state.", "The gap in r²SCAN is typically 20 to 30% too narrow, by our tests.", "With spin–orbit coupling a gap in r²SCAN is usually too narrow, so it needn't be nearer the real one than the gap without."], "caution": "The crystal's structure or ground state is in some doubt; see the notes after the results.", "structure": {"cell": {"a": 7.715, "c": 7.434}, "sites": [["Tl", "4a", 0, 0, 0], ["H", "8d", 0.3506, 0.25, 0.125], ["As", "4b", 0, 0, 0.5], ["O", "16e", 0.0942, 0.6539, 0.8801]], "relaxed_in": "r²SCAN", "starting_structure": "a calculated one, made by putting other elements into a structure from the Materials Project or the Crystallography Open Database and relaxing it with the learned potential PET-OMat"}, "values": {"r²SCAN_gap_without_the_coupling_eV": 4.61, "r²SCAN_gap_with_the_coupling_eV": 4.43, "valence_top_at": "Γ", "conduction_bottom_at": "near k = (0.31, 0.31, 0.55)", "valence_spin_splitting_meV": 0, "valence_spin_splitting_coefficient_α_eV_Å": "under 0.05", "conduction_spin_splitting_meV": 6}, "ground_state": {"method": "r²SCAN", "program": "dft", "energy_above_hull_meV_per_atom": 13, "magnetic_order": "none"}, "notes_on_the_results": {"notes": ["Without the coupling, neither edge is a threefold level that lies clear of the other bands, so no split-off energy is given.", "Spins at the valence edge: the band's two branches lie within 1 meV of each other. Near Γ they have no splitting that is linear in k, or one with a coefficient under 0.05 eV Å. The fit gives about 0.008, which is too small to be resolved here.", "Spins at the conduction edge: the band's two branches lie 5.5 meV apart. The edge is a valley away from the k-points at which time reversal makes them meet, so it has no linear coefficient. Of such points the band comes nearest to the edge at the zone-boundary point k = (0.5, 0, 0.5), 115 meV higher, near which its branches part by 2αk, with α of 0.18 eV Å roughly along [3 0 −1], 0.07 roughly along [1 0 3], and next to nothing at right angles to both.", "The remaining notes are on the crystal's structure and ground state.", "The crystal lies 13 meV per atom above another structure of this formula, one built by analogy with a form of KH₂AsO₄, in space group Fdd2."]}, "run_times": {"this_property": ["r²SCAN+SOC single point with band energies (16 atoms, 45 k-points, with a search for the band edges over many further k-points): 60 s on 16 vCPUs (Intel Xeon)."]}}